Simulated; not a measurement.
{"material": "A free film of polar orthorhombic (Pca2₁) HfO2 with (110) faces, 8 layers of cations thick, at its crystal's own lattice, with 1 × (O added as a peroxide) on each face of the cell", "series": ["A free film of polar orthorhombic (Pca2₁) HfO2 with (110) faces, 8 layers of cations thick, at its crystal's own lattice, with both faces ended alike. What changes is the ending.", "A free film of HfO2 with faces that come from the fluorite cube's {110}, 8 layers of cations thick, at its crystal's own lattice, with 1 × (O added as a peroxide) on each face of the cell. What changes is the phase and its face.", "A free film of a compound in the phase polar orthorhombic (Pca2₁) with (110) faces, 8 layers of cations thick, at its crystal's own lattice, with 1 × (O added as a peroxide) on each face of the cell. What changes is the compound.", "A free film of polar orthorhombic (Pca2₁) HfO2 with (110) faces, 8 layers of cations thick, at its crystal's own lattice, with n × (O added as a peroxide) on each face of the cell. What changes is the number n."], "method": "Plane-wave PAW DFT in VASP 6.6.1, with static nuclei and a 600 eV cutoff, on a neutral periodic film of Hf16O34 with 14 Å of vacuum and a dipole correction. It was cut from the crystal's r²SCAN+rVV10 structure (indexed on a cell of 5.225, 5.015 and 5.038 Å at 90.0°, 90.0° and 90.0°), with a face of 5.038 × 7.242 Å at 90.0°. Energies are on a 2×1 k-mesh that is shifted off Γ. Levels are on a 2×2 one with Γ, which can miss a band's edge, and so are HSE06's energies, as differences from r²SCAN+rVV10's. One-shot HSE06 is HSE06's energy and levels on r²SCAN+rVV10's orbitals, without self-consistency. There is no vibrational energy, substrate or electrode. The learned potential PET-MAD, with an electrostatic term of ours, relaxed 492 arrangements of a face on 2 cuts of the crystal, with the inside held, and then 62 whole films. It also relaxed 6 starts made from the forms that like films take at another thickness or strain, in a smaller cell or in a like compound, or with one of its own faces on both sides. This film comes from such a start. With steps from PET-MAD, r²SCAN+rVV10 relaxed 5 structures, and this is the lowest that keeps the phase. The others ended +0.08, +0.10, +0.13 and +0.19 eV from it. No larger cell was searched, and no other phase unless this film or a like one fell into it. Every atom was free, with no symmetry. The other functionals' values are single points on that structure and on its crystal's. By our own marks, a film keeps its phase if at most a twentieth of its middle layers' bonds break, as few are new, and as vectors they lie within 0.35 Å of the crystal's on average. A bond that moves by over 1.2 Å counts as broken.", "known_errors": ["We have no measured energy for this sort of ending.", "The crystals' ionisation energies in HSE06, one-shot or self-consistent, against 9 from photoemission on oxides and GaN: 7% off on average (our mark is 10%), and 3 are too large in size; the changes between them are 71% off (mark 50%), and 24 of 27 go the right way. This missed our marks.", "A search with twice the effort, from another seed, found a lower form, by over 0.02 J/m², in 3 of 34 films with an ending or moved ions that keep their phase. The largest gain was 0.09 J/m², or 8% of their mean surface energy.", "The records give the forms so found, but a film with no such start may have missed as much.", "In PBEsol, Quantum ESPRESSO's energies for each area differ from VASP's by 1.1% on average, in 82 of our bare films.", "On average over the 348 of our bare HfO2 films that had both, one-shot HSE06 differs from self-consistent HSE06 by 0.3% in the energy for each area, +0.05 eV (+0.6%) in the ionisation energy and +0.13 eV (+2.5%) in the gap.", "Another code, our DFT code, with its own PAW files, puts the polar, antipolar and tetragonal crystals' r²SCAN+rVV10 energies over the monoclinic's within 2.1 meV per cation of VASP's, and within 3.5%."], "thickness_at_the_crystal's_density_nm": 1.45, "r²SCAN+rVV10_phase": "Of the 78 bonds that its middle has as cut, it has broken 0, and it has made 0 new. As vectors they lie 0.09 Å from the crystal's. The coordination there is 6.8. So it keeps its phase.", "energies": {"about": "The film's energy over that of its crystal and the gases, for the area of its two faces, so it's their mean. The cell takes up 1 O2, as free molecules at 0 K.", "surface_energy_J_per_m2": {"r²SCAN+rVV10": 2.038, "r²SCAN": 1.84, "PBEsol": 1.642, "LDA": 1.68, "one-shot HSE06": 1.749, "HSE06": 1.74, "spread_as_percent_of_the_main_value": 19}, "the_compound's_usual_phase": "monoclinic (P2₁/c)", "the_film's_energy_over_that_phase's_crystal_and_the_gases_meV_per_cation": {"r²SCAN+rVV10": 625.1, "r²SCAN": 585.5, "PBEsol": 527.3, "LDA": 526.9, "one-shot HSE06": 569.8, "HSE06": 567.7}, "its_own_crystal's_part_of_that_meV_per_cation": {"r²SCAN+rVV10": 44.8, "r²SCAN": 61.7, "PBEsol": 60.0, "LDA": 48.6, "one-shot HSE06": 71.9, "HSE06": 72.4}, "coverage": "2.74 × (O added as a peroxide) per nm²", "energy_of_the_change_from_the_bare_film_eV": {"for": "each (O added as a peroxide)", "r²SCAN+rVV10": -0.08, "r²SCAN": 0.04, "PBEsol": -0.093, "LDA": -0.439, "one-shot HSE06": 0.175, "HSE06": 0.171, "methods_agree_on_the_sign": "no"}}, "r²SCAN+rVV10_stress": {"about": "The film's stress beyond its crystal's, as the mean of its two faces. It's positive where a face would shrink, and x is along the cell's first axis.", "surface_stress_N_per_m": {"xx": -3.88, "yy": 1.32, "xy": -0.02}}, "r²SCAN+rVV10_polarisation": {"cations'_mean_shift_against_the_anions_along_x_y_and_the_normal_A": {"in_the_crystal": [-0.287, 0.0, 0.0], "in_the_film's_middle": [-0.26, 0.0, 0.0]}, "about_that_shift": "The film's is the crystal's, plus the mean change in each middle cation's offset from the centre of the 8 anions that are its nearest in the unstrained crystal.", "that_shift_in_the_middle_along_the_crystal's_as_percent_of_it": 91}, "levels_eV": {"the_top's_vacuum_over_the_bottom's": {"r²SCAN+rVV10": 0.0, "r²SCAN": 0.0, "PBEsol": 0.0, "LDA": 0.0, "HSE06": 0.0}, "about_the_edges": "Against the vacuum beside each face. The film's own edges are its last filled and first empty levels, wherever in the film they lie. The crystal's edges are those of the bulk, placed by the mean potential at the middle layers' cations, so they leave out surface states and confinement.", "the_film's_own_edges": {"r²SCAN+rVV10": {"top": {"ionisation_energy": 6.26, "electron_affinity": 2.18}, "bottom": {"ionisation_energy": 6.26, "electron_affinity": 2.18}, "gap": 4.08}, "one-shot HSE06": {"top": {"ionisation_energy": 7.09, "electron_affinity": 1.71}, "bottom": {"ionisation_energy": 7.1, "electron_affinity": 1.71}, "gap": 5.39}, "HSE06": {"top": {"ionisation_energy": 7.04, "electron_affinity": 1.8}, "bottom": {"ionisation_energy": 7.04, "electron_affinity": 1.8}, "gap": 5.24}}, "the_crystal's_edges": {"r²SCAN+rVV10": {"top": {"ionisation_energy": 6.74, "electron_affinity": 1.73}, "bottom": {"ionisation_energy": 6.74, "electron_affinity": 1.73}, "gap": 5.01}, "one-shot HSE06": {"top": {"ionisation_energy": 7.49, "electron_affinity": 1.22}, "bottom": {"ionisation_energy": 7.49, "electron_affinity": 1.22}, "gap": 6.27}, "HSE06": {"top": {"ionisation_energy": 7.45, "electron_affinity": 1.27}, "bottom": {"ionisation_energy": 7.45, "electron_affinity": 1.27}, "gap": 6.18}}, "change_in_the_crystal's_ionisation_energy_from_the_bare_film_as_the_faces'_mean": {"r²SCAN+rVV10": 0.5, "one-shot HSE06": 0.5, "HSE06": 0.53, "methods_agree_on_the_sign": "yes"}, "a_triplet's_energy_over_this_state_in_r²SCAN+rVV10": "about 3.6. "}, "r²SCAN+rVV10_structure": {"about": "Coordinations are Hoppe's effective ones, with their weighted bond lengths. An anion's charge is Bader's, with its hydrogens'. A face's anions are those down to 1.2 Å under its outer layer of cations.", "space_group_within_0.05_A": "P2_1", "its_cut_leaves_two_like_faces": true, "the_crystal": {"coordination": 6.8, "bond_A": 2.131, "bader_charge_e": 2.66, "anions": ["4 O on 3 cations at 2.10 Å, -1.32 e", "4 O on 4 cations at 2.17 Å, -1.34 e"]}, "layers_of_cations_from_the_top": {"coordination": [5.8, 7.0, 6.8, 6.8, 6.8, 6.8, 7.0, 5.8], "bond_A": [2.084, 2.137, 2.13, 2.126, 2.126, 2.13, 2.137, 2.083], "bader_charge_e": [2.6, 2.65, 2.66, 2.66, 2.66, 2.66, 2.65, 2.6]}, "spacings_between_them_A": [1.323, 2.149, 1.537, 2.067, 1.537, 2.15, 1.322], "their_changes_from_the_crystal's_percent": [-15.7, 5.0, -2.1, 1.0, -2.1, 5.0, -15.8], "each_face's_anions_and_any_foreign_ones_inside": {"top": ["4 O on 3 cations at 2.09 Å, -1.29 e", "2 O of a peroxide on 2 cations at 2.21 Å, -0.69 e"], "bottom": ["4 O on 3 cations at 2.09 Å, -1.29 e", "2 O of a peroxide on 2 cations at 2.21 Å, -0.69 e"]}, "cell_A": [[5.038, 0.0, 0.0], [0.0, 7.242, 0.0], [0.0, 0.0, 27.6]], "fractional_positions": {"O": "0.4256 0.6323 0.7470; 0.4229 0.4298 0.7460; 0.9775 0.0554 0.7327; 0.9194 0.5235 0.7265; 0.5041 0.0174 0.7173; 0.0772 0.7971 0.6770; 0.5835 0.6969 0.6588; 0.9956 0.2821 0.6586; 0.4963 0.3028 0.6572; 0.4920 0.0034 0.6065; 0.0997 0.5929 0.6052; 0.9879 0.9895 0.5990; 0.6073 0.4890 0.5730; 0.1053 0.2785 0.5565; 0.4994 0.7818 0.5301; 0.6014 0.1612 0.5266; 0.9982 0.7618 0.5258; 0.4983 0.4843 0.4742; 0.1014 0.0849 0.4734; 0.9993 0.4643 0.4698; 0.6053 0.9676 0.4434; 0.1070 0.7571 0.4268; 0.4877 0.2566 0.4008; 0.5995 0.6534 0.3948; 0.9918 0.2427 0.3934; 0.9962 0.9432 0.3427; 0.4955 0.9641 0.3413; 0.0834 0.5492 0.3412; 0.5772 0.4492 0.3229; 0.0037 0.2289 0.2826; 0.4191 0.7227 0.2734; 0.4773 0.1908 0.2673; 0.9225 0.8166 0.2539; 0.9252 0.6141 0.2530", "Hf": "0.7604 0.7929 0.7205; 0.7406 0.2706 0.7173; 0.2383 0.5364 0.6764; 0.2318 0.0500 0.6656; 0.7428 0.2392 0.5942; 0.7508 0.7516 0.5920; 0.2457 0.0095 0.5394; 0.2452 0.5284 0.5355; 0.7452 0.7177 0.4645; 0.7455 0.2366 0.4605; 0.2509 0.4946 0.4080; 0.2427 0.0069 0.4057; 0.7316 0.1962 0.3343; 0.7380 0.7099 0.3235; 0.2404 0.9757 0.2826; 0.2602 0.4533 0.2795"}}, "run_times": ["a crystal's r²SCAN+rVV10 relaxation in VASP, with steps from PET-MAD (12 atoms): 430 s on 8 vCPUs (AMD EPYC).", "a search of the faces with the learned potential PET-MAD, 7 runs (48 to 50 atoms): 109 to 233 s each on 16 vCPUs (AMD EPYC, Intel Xeon).", "a film's r²SCAN+rVV10 relaxation in VASP, with steps from PET-MAD, 6 runs (48 to 50 atoms): 416 to 1,459 s each on 16 vCPUs (AMD EPYC, Intel Xeon).", "relaxations with the learned potential PET-MAD, 9 runs (48 to 50 atoms): 24 to 71 s each on 8 vCPUs (AMD EPYC, Intel Xeon).", "a film's single points in VASP, in r²SCAN+rVV10, r²SCAN, PBEsol and the LDA, with Bader's charges by critic2, 2 runs (48 to 50 atoms): 419 to 598 s each on 16 vCPUs (AMD EPYC).", "a film's r²SCAN+rVV10 single point in VASP, as a triplet (50 atoms): 831 s on 16 vCPUs (AMD EPYC).", "a film's one-shot HSE06 single point in VASP, after one in r²SCAN+rVV10, 2 runs (48 to 50 atoms): 619 to 876 s each on 16 vCPUs (AMD EPYC).", "a film's HSE06 single point in VASP, after one in r²SCAN+rVV10, 2 runs (48 to 50 atoms): 3,309 to 4,120 s each on 32 vCPUs (AMD EPYC, Intel Xeon).", "a crystal's single points in VASP, in r²SCAN+rVV10, r²SCAN, PBEsol and the LDA, with Bader's charges by critic2, 2 runs (12 atoms): 138 to 257 s each on 8 vCPUs (AMD EPYC, Intel Xeon).", "a crystal's one-shot HSE06 single point in VASP, after one in r²SCAN+rVV10, 3 runs (12 atoms): 124 to 135 s each on 8 vCPUs (AMD EPYC, Intel Xeon).", "a crystal's HSE06 single point in VASP, after one in r²SCAN+rVV10, 3 runs (12 atoms): 583 to 1,012 s each on 32 vCPUs (AMD EPYC).", "a crystal's r²SCAN+rVV10 relaxation in VASP, with steps from PET-MAD (12 atoms): 473 s on 16 vCPUs (AMD EPYC).", "a crystal's single points in VASP, in r²SCAN+rVV10, r²SCAN, PBEsol and the LDA, with Bader's charges by critic2 (12 atoms): 176 s on 16 vCPUs (AMD EPYC).", "a molecule's r²SCAN+rVV10 relaxation in VASP, with steps from PET-MAD, and its single points in the other functionals (2 atoms): 832 s on 16 vCPUs (AMD EPYC)."]}